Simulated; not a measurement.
{"formula": "YSc2MgGa4", "space_group": "R-3m", "property": "electric field gradients and quadrupole couplings", "method": {"name": "r²SCAN", "program": "dft", "known_error": "In our tests on 74 crystals, 83 quadrupole couplings of various elements lay typically 10% from the measured ones, and within 25% four times in five, though small ones can be far off."}, "notes": ["The gradients are for atoms at rest. Vzz is the tensor's principal value of largest size. A coupling is the size of eQVzz/h, for the isotope's tabulated quadrupole moment Q (Stone, IAEA, INDC(NDS)-0833, 2021). A site's number counts its element's sites in the structure's order."], "caution": "Some of these results are doubtful; see the notes after them.", "structure": {"cell": {"a": 4.756, "c": 24.196}, "sites": [["Y", "3a", 0, 0, 0], ["Sc", "6c", 0, 0, 0.2434], ["Mg", "3b", 0, 0, 0.5], ["Ga", "6c", 0, 0, 0.1255], ["Ga", "6c", 0, 0, 0.3786]], "relaxed_in": "r²SCAN", "starting_structure": "a calculated one from the Alexandria database"}, "values": {"sites": {"Y": {"Vzz_1e21_V_per_m2": -2.47, "asymmetry": 0.0}, "Sc": {"Vzz_1e21_V_per_m2": 0.18, "asymmetry": 0.0, "isotope": "45Sc", "quadrupole_coupling_size_MHz": 0.956, "highest_NQR_line_MHz": 0.205}, "Mg": {"Vzz_1e21_V_per_m2": 0.47, "asymmetry": 0.0, "isotope": "25Mg", "quadrupole_coupling_size_MHz": 2.25, "highest_NQR_line_MHz": 0.675}, "Ga1": {"Vzz_1e21_V_per_m2": -3.19, "asymmetry": 0.0, "Vzz_axis": "along c (along its bonds to Sc and Y)", "isotope": "69Ga", "quadrupole_coupling_size_MHz": 13.2, "highest_NQR_line_MHz": 6.59}, "Ga2": {"Vzz_1e21_V_per_m2": 5.24, "asymmetry": 0.0, "Vzz_axis": "along c (along its bonds to Mg and Sc)", "isotope": "69Ga", "quadrupole_coupling_size_MHz": 21.6, "highest_NQR_line_MHz": 10.8}}}, "ground_state": {"method": "r²SCAN", "program": "dft", "energy_above_hull_meV_per_atom": 138, "magnetic_order": "none"}, "notes_on_the_results": {"notes": ["By Löwdin's projections, Ga1's p orbital along the axis of Vzz holds 0.88 electrons, and the two across it 0.86 each on average; Ga2's p orbital along the axis of Vzz holds 0.78 electrons, and the two across it 0.83 each on average. These counts move charge from anions to cations, so they compare only between sites with like neighbours, and to about 0.03 electron. In our tests an imbalance of under 0.2 electron followed the gradient poorly.", "At Y, Sc and Mg, a coarser mesh of k-points may change the gradient by up to a quarter, or by 0.04 × 10²¹ V/m² where it is small."]}, "run_times": {"this_property": ["r²SCAN single point with electric field gradients, 2 runs (8 atoms): 11 s (1,323 k-points) and 22 s (2,916 k-points) on 16 vCPUs (Intel Xeon).", "r²SCAN single point (8 atoms, 578 k-points): 29 s on 4 vCPUs (Intel Xeon).", "Together these used 11 vCPU-minutes."]}}